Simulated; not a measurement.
{"formula": "Mg4Ga5", "space_group": "C2/m", "property": "optical response and colour of a metal", "method": {"name": "r²SCAN", "program": "dft", "known_error": "In our tests on 21 metals, its reflectance near 633 nm missed the measured one by 4 percentage points in the median, but by 19 to 28 in copper, TiN and AuAl₂, and in an earlier test by 38 in VN."}, "notes": ["The spectrum is that of independent particles, without local fields or spin–orbit coupling. The free electrons' damping isn't calculated, but taken as 0.1 eV. The transitions between bands are smeared by 0.1 eV, and their lifetimes, which would smooth peaks and dips, are left out.", "A reflectance is a flat surface's at normal incidence, and the colour is that of its mirror reflection in daylight. They and ε are means over polarisations. The film is free-standing and has that mean ε, and the sunlight is AM1.5G. The sphere is far smaller than the wavelength, and a value for a range is a mean over photon energy.", "The lowest plasmon is taken as the first energy at which ε₁ rises through zero with an ε₂ under 2, or under 5 if that zero is sharp. The strongest peak of energy loss can lie far higher. Over 8 eV ε₁ often grazes zero, so the plasmon can be many eV wide, and another zero could have counted. Its energy hasn't been tested against measurement."], "structure": {"cell": {"a": 9.62, "b": 4.211, "c": 9.605, "beta": 118.16}, "sites": [["Mg", "4i", 0.0776, 0, 0.3869], ["Mg", "4i", 0.3123, 0, 0.7959], ["Ga", "2a", 0, 0, 0], ["Ga", "4i", 0.3535, 0, 0.1056], ["Ga", "4i", 0.3636, 0, 0.3818]], "relaxed_in": "r²SCAN", "starting_structure": "a calculated one from the Alexandria database"}, "values": {"unscreened_plasma_energy_of_free_electrons_eV": 5.98, "least_unscreened_plasma_energy_over_polarisations_eV": 5.28, "polarisation_of_plasmon_and_onset": "in the direction in which the crystal conducts best", "lowest_plasmon_eV": 13.23, "interband_onset_eV": null, "reflectance_percent": {"450 nm": 79, "550 nm": 76, "633 nm": 74, "650 nm": 74}, "permittivity_at_633_nm": {"ε1": -23, "ε2": 41}, "interband_ε2": {"0.5 eV": 106, "0.75 eV": 69, "1 eV": 55, "1.25 eV": 52, "1.5 eV": 52, "2 eV": 39, "3 eV": 13, "5 eV": 2.4}, "plasmonic_quality_−ε1/ε2_at_633_nm": 0.55, "colour_CIELAB": {"L*": 90, "a*": -1, "b*": -2, "C*": 2}, "sunlight_absorbed_by_an_opaque_piece_percent": 24, "daylight_through_a_10_nm_film_percent": 9, "width_of_hyperbolic_range_eV": 0.0, "absorption_of_a_small_sphere_in_water_um2_per_um3": {"400 to 700 nm": 6.4, "700 to 1350 nm": 2.7}, "mean_interband_ε2_from_800_to_2500_nm": 63}, "ground_state": {"method": "r²SCAN", "program": "dft", "energy_above_hull_meV_per_atom": 65, "magnetic_order": "none"}, "notes_on_the_results": {"notes": ["The free electrons' plasma energy is 5.98 eV (6.7 along b, 5.9 at 41° from a and 5.3 at 13° from c). The plasmon is given for light polarised in the direction in which the crystal conducts best. With the transitions between bands, the lowest plasmon lies at 13.23 eV, where that polarisation's ε₁ rises through zero and ε₂, with the free electrons' part, is 0.09.", "For light polarised in the direction in which the crystal conducts best, the ε₂ of the transitions between bands is already over 1 at 0.3 eV, the lowest energy that is looked at, so no onset is given. A clear window, in which it stays under 1 just above the plasmon, is looked for only where the plasmon lies under 5 eV.", "At 633 nm, depending on the polarisation, the reflectance runs from 69 to 78%, a contrast of 8 points by the unrounded values.", "The absorption of a small sphere of it in water has no strong, clear peak between 0.5 and 5 eV, but rises to 67 μm² per μm³ by 5 eV. The sphere's plasmon needs ε₁ near −3.5 and a small ε₂.", "From 1.12 eV to 1.21 eV, ε₁ is negative for one polarisation and positive for another. But to count as hyperbolic it has to be larger in size than ε₂ in both, and no such range is 0.05 eV wide. Within that stretch it comes nearest at 1.16 eV, where ε is −27 + 32i along b and 0.39 + 63i at 16° from c."]}, "run_times": {"this_property": ["r²SCAN single point with independent-particle optics (9 atoms, 400 k-points, 200-point k-mesh for the optics, 105 bands, k·p interpolation between the k-points): 49 s on 16 vCPUs (AMD EPYC)."]}}